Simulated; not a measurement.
{"formula": "K2TlPuF6", "space_group": "P2_1/c", "property": "electric field gradients and quadrupole couplings", "method": {"name": "r²SCAN+U (U = 1 eV on Pu)", "program": "dft", "known_error": "In our tests on 74 crystals, none a known magnet or with a U, 83 quadrupole couplings lay typically 10% from the measured ones, but small ones can be far off, and in four salts with nearly degenerate d orbitals Fe's Mössbauer splittings were mostly 1.6 to 3 times too large."}, "notes": ["The gradients are for atoms at rest. Vzz is the tensor's principal value of largest size. A coupling is the size of eQVzz/h, for the isotope's tabulated quadrupole moment Q (Stone, IAEA, INDC(NDS)-0833, 2021). A site's number counts its element's sites in the structure's order.", "Spin–orbit coupling is left out, which can move the gradients at and beside Tl and Pu. In our tests it moved some heavy elements' by next to nothing, and Bi's in Bi₂Se₃ by over half.", "We haven't compared a gradient at Tl with measurement, so the known error doesn't cover it.", "The gradients are those of the magnetic state, whose order, uneven filling of the orbitals or slight distortion can give a site a gradient or an asymmetry that the structure's symmetry forbids. Where it makes a site's atoms differ, the largest is given. An NQR line leaves out the hyperfine field of that order, which would split it.", "The remaining notes are on the crystal's structure and ground state.", "With spin–orbit coupling a gap in r²SCAN+U is usually too narrow, so it needn't be nearer the real one than the gap without.", "r²SCAN+U can choose the wrong magnetic order, or give one to a crystal that really has none."], "caution": "Some of these results are doubtful; see the notes after them.", "structure": {"cell": {"a": 6.538, "b": 6.793, "c": 10.998, "beta": 123.69}, "sites": [["K", "4e", 0.2131, 0.0456, 0.7279], ["Tl", "2a", 0, 0, 0], ["Pu", "2d", 0.5, 0, 0.5], ["F", "4e", 0.1676, 0.1612, 0.467], ["F", "4e", 0.224, 0.7385, 0.3973], ["F", "4e", 0.4173, 0.1012, 0.2793]], "relaxed_in": "r²SCAN+U (U = 1 eV on Pu)", "starting_structure": "a calculated one from the Alexandria database"}, "values": {"sites": {"K": {"Vzz_1e21_V_per_m2": -1.84, "asymmetry": 0.92, "Vzz_axis": "at 47° to its shortest bond (to F)", "isotope": "39K", "quadrupole_coupling_size_MHz": 2.69, "highest_NQR_line_MHz": 1.52}, "Tl": {"Vzz_1e21_V_per_m2": -9.23, "asymmetry": 0.58}, "Pu": {"Vzz_1e21_V_per_m2": null}, "F1": {"Vzz_1e21_V_per_m2": 1.9, "asymmetry": 0.51}, "F2": {"Vzz_1e21_V_per_m2": 1.19, "asymmetry": 0.21}, "F3": {"Vzz_1e21_V_per_m2": 1.58, "asymmetry": 0.16}}}, "ground_state": {"method": "r²SCAN+U", "program": "dft", "energy_above_hull_meV_per_atom": 66, "magnetic_order": "ferromagnetic", "kind_of_order_is_decided_in_this_method": false}, "notes_on_the_results": {"notes": ["In 10²¹ V/m², Vzz comes out as +23.0 (asymmetry 0.60) at Pu. That isn't given as a value, since the f shell may be partly filled, and this calculation can't be relied on for which of its orbitals are filled.", "Where the asymmetry is near 1, Vzz's sign and axis say little.", "The remaining notes are on the crystal's structure and ground state.", "The ground state's moments on plutonium are the spins alone, without the orbital moments that spin–orbit coupling brings. The real moments on plutonium, and their order, may be quite different, or they may vanish.", "The magnetic order is undecided, since the lowest states are too close to rank with confidence.", "The electrons with a U may settle in several states, and this is the lowest that a search found in this cell."]}, "run_times": {"this_property": ["r²SCAN+U single point with electric field gradients (20 atoms, 96 k-points, spin-polarised): 86 s on 16 vCPUs (Intel Xeon)."]}}